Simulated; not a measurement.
{"formula": "Ca2Co2B2P4O16(OH)2·4H2O", "space_group": "P-1", "property": "orbital make-up of the electronic states", "method": {"name": "r²SCAN+U (U = 2.3 eV on Co), with Löwdin's projections of the states", "program": "our DFT code", "known_error": "In our tests on eleven compounds of Cr to Ni, VASP's U, which acts on other orbitals than our DFT code's, gave the d states 1 to 9 points more of the valence edge, in one made the lowest empty state another band's, and moved the d states' centre up by up to 0.4 eV and the anion's p down by up to 0.6 in the five where those were compared, while another choice of orbitals often changes a share by 10 to 60% of itself."}, "notes": ["Our DFT code projects the states on free atoms' orbitals, made orthogonal by Löwdin's method, and our own script averages over energy, so counts and shares are approximate.", "A shell's centre is the mean energy of the middle 80% of its filled states, over all its element's atoms, and its marks are the means around their 10% and 90% points. Its count includes its share of the bonds, so a formally empty shell has one too.", "What a shell has below the lowest energy that is counted, as in the 2s bands of N, O and F, is left out, so its count can be short.", "Energies are from the valence-band top, and states are counted down to −12 eV. A shell may have gaps between its marks, so its centre is a mean and needn't be a level. Weight in a distant band can pull a mark far out, and the centre too.", "The U lowers the filled states of the shell that it acts on and raises the empty ones, so these figures depend on its size.", "The shares of the highest filled and the lowest empty state are means over any states that are degenerate with them. Those within 0.3 eV can differ, since a flatter band nearby can outweigh that state.", "The rest of the states lies in shells that aren't named, such as most elements' outer s, or in no orbital, as between the atoms. Most metals' empty p shells aren't projected on, so their neighbours' counts and shares take in part of that weight.", "The empty d shell of Ca is projected on for the shares, and not for the counts.", "The d shell of Ca is wide enough to take in part of the neighbours' states, so its weight in the filled states can be too high.", "The remaining notes are on the crystal's structure and ground state.", "In our tests on oxides, the gap in r²SCAN with a U missed measured ones by 0.5 eV on average, and was about as often too wide as too narrow.", "r²SCAN+U can choose the wrong magnetic order, or give one to a crystal that really has none."], "caution": "The crystal's structure or ground state is in some doubt; see the notes after the results.", "values": {"filled_shells": {"Co 3d": {"electrons_per_atom": 7.2, "centre_eV": -2.09, "lower_mark_eV": -5.1, "upper_mark_eV": -0.2}, "H 1s": {"electrons_per_atom": 0.4, "centre_eV": -7.56, "lower_mark_eV": -8.5, "upper_mark_eV": -4.5}, "B 2p": {"electrons_per_atom": 1.1, "centre_eV": -7.28, "lower_mark_eV": -9.6, "upper_mark_eV": -4.1}, "P 3p": {"electrons_per_atom": 1.1, "centre_eV": -5.88, "lower_mark_eV": -8.7, "upper_mark_eV": -3.1}, "O 2p": {"electrons_per_atom": 5.1, "centre_eV": -3.81, "lower_mark_eV": -7.9, "upper_mark_eV": -1.3}}, "shares_within_0.3_eV_of_the_valence_band_top_percent": {"Co 3d": 78, "O 2p": 20, "the rest": 1}, "shares_within_0.3_eV_of_the_conduction_band_bottom_percent": {"Co 3d": 95, "O 2p": 3, "the rest": 1}, "shares_of_the_highest_filled_state_percent": {"Co 3d": 74, "O 2p": 25, "the rest": 1}, "shares_of_the_lowest_empty_state_percent": {"Co 3d": 94, "O 2p": 4, "P 3p": 1, "the rest": 1}, "other_spins_edge_below_the_valence_band_top_eV": 0.28, "other_spins_edge_above_the_conduction_band_bottom_eV": 1.38, "top_and_bottom_have_opposite_spins": false}, "structure": {"cell": {"a": 6.571, "b": 7.849, "c": 8.831, "alpha": 69.39, "beta": 83.89, "gamma": 74.23}, "sites": [["Ca", "2i", 0.0821, 0.0514, 0.1582], ["Co", "2i", 0.3244, 0.1759, 0.4036], ["H", "2i", 0.0781, 0.2752, 0.62], ["H", "2i", 0.0881, 0.5707, 0.1196], ["H", "2i", 0.161, 0.3647, 0.8876], ["H", "2i", 0.2677, 0.5541, 0.3207], ["H", "2i", 0.2744, 0.36, 0.6187], ["B", "2i", 0.461, 0.5184, 0.7909], ["P", "2i", 0.2055, 0.7638, 0.5484], ["P", "2i", 0.4388, 0.7885, 0.9349], ["O", "2i", 0.0026, 0.1852, 0.3626], ["O", "2i", 0.032, 0.3272, 0.9299], ["O", "2i", 0.1665, 0.76, 0.382], ["O", "2i", 0.2415, 0.9329, 0.9533], ["O", "2i", 0.2297, 0.2624, 0.5965], ["O", "2i", 0.327, 0.463, 0.2646], ["O", "2i", 0.327, 0.5564, 0.6517], ["O", "2i", 0.3517, 0.8908, 0.5383], ["O", "2i", 0.3635, 0.6496, 0.877], ["O", "2i", 0.3928, 0.1336, 0.1795], ["O", "2i", 0.4573, 0.3259, 0.895]], "relaxed_in": "r²SCAN+U (U = 2.3 eV on Co)", "starting_structure": "a calculated one from the Materials Project"}, "ground_state": {"method": "r²SCAN+U", "program": "our DFT code", "energy_above_hull_meV_per_atom": 0, "magnetic_order": "ferromagnetic", "kind_of_order_is_decided_in_this_method": false}, "notes_on_the_results": {"notes": ["The remaining notes are on the crystal's structure and ground state.", "The magnetic order is undecided, since the lowest states are too close to rank with confidence.", "The electrons with a U may settle in several states, and this is the lowest that a search found in this cell."]}, "run_times": {"this_property": ["Our DFT code, r²SCAN+U single point with density of states, 2 runs (42 atoms, 48 k-points, 504-point k-mesh for the density of states, spin-polarised): 3.9 to 4.7 min each on 16 vCPUs (AMD EPYC).", "Of these, the runs added for the analysis of the shells (methods run: r²SCAN+U) used 76 vCPU-minutes.", "Of these, the runs added for the analysis of the band edges (methods run: r²SCAN+U) used 63 vCPU-minutes.", "A calculation may also rest on runs that weren't added for it."]}}